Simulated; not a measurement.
{"formula": "TmCrO4", "space_group": "I4_122", "property": "magnetic ground state among collinear orders", "method": {"name": "r²SCAN+U (U = 1 eV on Cr)", "program": "our DFT code", "known_error": "On oxides and halides with a U in our tests, it told rightly whether a magnet has a net moment or is an antiferromagnet in 158 of 184, missed measured ordered moments by 0.3 μB on average, and gave an order to 10 of 11 that really have none. Its competing phases and elements may have used one too. Put on one zero, their energies agreed within 0.13 meV per atom in nine of ten, but about one magnetic run in fifty ended in another state."}, "notes": ["The moments are spins alone, and a site's is that within a sphere whose radius is about 0.4 of its atom's shortest bond.", "Tm is calculated as trivalent, with its 4f electrons held in the core, so their moment and levels are left out. Its PAW file is pslibrary's, regenerated with an added f projector that was set by agreement with VASP.", "Tm's empty 4f level may really lie below the conduction band, and narrow the gap.", "With a U, an order of the d orbitals can distort a crystal far more than it really does."], "caution": "Some of these results are doubtful; see the notes after them.", "values": {"magnetic_order_without_4f_moments": "ferromagnetic", "kind_of_order_is_decided_in_this_method": true, "net_moment_without_4f_moments_μB_per_formula_unit": 1.0, "magnetisation_without_4f_moments_T": 0.15, "site_moments_without_4f_moments_μB": {"Cr": 0.81}, "list_of_orders": [{"order": "parallel spins", "energy_meV_per_magnetic_atom": 0}, {"order": "spins opposed in 1/4 of the Cr–Cr pairs at 3.83 Å, 1/4 at 5.81 Å and half at 5.84 Å", "energy_meV_per_magnetic_atom": 5.0}, {"order": "spins opposed in 1/4 of the Cr–Cr pairs at 3.83 Å, 3/4 at 5.81 Å and half at 5.84 Å", "energy_meV_per_magnetic_atom": 5.4}, {"order": "spins opposed in half of the Cr–Cr pairs at 3.83 Å, half at 5.81 Å and half at 5.84 Å", "energy_meV_per_magnetic_atom": 9.4}, {"order": "spins opposed in all of the Cr–Cr pairs at 3.83 Å, all at 5.81 Å and none at 5.84 Å", "energy_meV_per_magnetic_atom": 17.1}]}, "structure": {"cell": {"a": 7.012, "c": 6.173}, "sites": [["Tm", "4a", 0, 0, 0], ["Cr", "4b", 0, 0, 0.5], ["O", "16g", 0.0047, 0.1848, 0.3237]], "relaxed_in": "r²SCAN+U (U = 1 eV on Cr)", "starting_structure": "a measured one from the Crystallography Open Database"}, "ground_state": {"method": "r²SCAN+U", "program": "our DFT code", "energy_above_hull_meV_per_atom": 0}, "notes_on_the_results": {"notes": ["By their coarse meshes of k-points, the list's energies can be several meV off.", "The crystal's structure is within 0.1 Å of space group I4_1/amd.", "The crystal's relaxation began in space group I4_1/amd with 12 atoms in the primitive cell, and didn't keep that symmetry.", "Learned potentials relaxed some other structures of this formula and put them higher, and DFT didn't calculate them, so one may still be lower.", "This is the lowest state found from 13 collinear starts. The list's distances and energies, per Cr, are from rougher runs with fewer k-points, on the structure relaxed from parallel spins. With the two compared states relaxed and with the full k-points, the best other state of short period lies 5.4 meV per Cr higher. An order that turns over less often, as with two layers up and two down, lies closer to parallel spins, at +5.0 meV per Cr with the full k-points, but isn't counted as the best other state. The list leaves out further states, from +10.1 up.", "The electrons with a U may settle in several states, and this is the lowest that a search found in this cell. The orbitals with a U have less symmetry than the starting structure, and the atoms were free to follow. A run that starts from free atoms' orbitals, with high parallel spins, ends instead in a metal. That lies 4 meV per atom above the lowest state that a search of the orbitals finds, with both on a starting guess that a learned potential had relaxed and DFT hadn't.", "In our tests on oxides of tetravalent or pentavalent Cr, so narrow a gap in r²SCAN with a U was typically a quarter of HSE06's. So it may be several times too narrow, though the only one that we could set against measurement was too wide."]}}